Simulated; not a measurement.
{"material": "amorphous SiO₂/largely crystalline HfO₂ with an oxide layer of 50% Lu and 50% Ti", "family": "dipole layers between amorphous silica and largely crystalline hafnia", "design": {"dopant": "Lu", "codopant": "Ti", "share": 50}, "added_cations_1e14_per_cm2": {"Lu": 3.63, "Ti": 3.63}, "method": "Learned potentials made this structure. NEP89 quenched the two films, and PET-MAD relaxed them, and then, with every mass set to 25 u, melted the middle of the stack at 5000 K, held it at 3200 K for 4.5 ps, cooled it to 1400 K in 9 ps and then to 100 K, and relaxed it. r²SCAN at 500 eV (PAW, Γ point, dipole correction) then relaxed it for up to 12 steps, towards 0.12 eV/Å. Atoms tagged 0 stayed where the potentials put them, and those tagged 2 moved as one body. The undoped stacks' and crystalline oxides' values were calculated beforehand in the DFT code, with the same PAW files. A threshold shift is the vacuum step of a blank, which is the same stack with a layer of HfO₂, less this stack's.", "check_against_measurements": "This method missed its check: for six elements, differences between mean shifts were 0.32 V off, where 0.25 was allowed and predicting no change gives 0.44. That supports a large change's direction, and not its size. The other quantities are unchecked. No measured shift was compared for Lu. Measured with Ti alone, in other stacks: about +0.25 V for 1 nm of its oxide (Maeng et al., Applied Physics Letters 96, 082905, 2010).", "limits": "There is no silicon channel, gate metal or fixed charge, and the layer was put at the interface by hand. The potentials have no explicit long-range electrostatics. PET-MAD's energies favour large dipoles more than r²SCAN's do, so it probably exaggerates differences between layers. The slab's free faces can set its gap. The melt's height is fixed by an assumed volume for each oxide, which the added thickness mostly repeats.", "note": "This is one small glass. Its step scatters from glass to glass by 0.6 to 1.2 V, depending on the layer, so only the mean of many is a prediction. A state's shares are as the DFT code divides it among the atoms, and another division would give other shares.", "zero_of_the_shifts": "The blank only adds HfO₂ to HfO₂, which should shift nothing, yet its vacuum step lies 0.26 ± 0.05 V from that of the stack with no layer, for an unknown cause. So the zero of these shifts is unsure by about that much, and those from the blank were mostly more negative than the measured ones. This layer's mean shift is negative from the blank and positive from the stack with no layer, so the calculation doesn't show which way it moves a threshold.", "threshold_shift_of_all_cells_V": {"mean": -0.128, "standard_error": 0.069, "cells": 127, "mean_from_the_stack_with_no_layer": 0.135}, "r2SCAN": {"vacuum_step_hafnia_less_silica_eV": -0.854, "slab_gap_eV": 2.579, "highest_filled_state_shares": {"O": 0.96, "Si": 0.0, "Hf": 0.04, "Ti": 0.0, "Lu": 0.0}, "lowest_empty_state_shares": {"O": 0.21, "Si": 0.01, "Hf": 0.02, "Ti": 0.76, "Lu": 0.0}, "threshold_shift_V": -0.666, "largest_force_left_eV_per_angstrom": 0.109, "dopants": {"Lu": {"effective_coordination_number": 5.5, "oxygen_bond_angstrom": 2.22, "share_of_its_oxygens_on_Si": 0.41, "share_of_its_oxygens_on_Hf": 0.35}, "Ti": {"effective_coordination_number": 3.89, "oxygen_bond_angstrom": 1.84, "share_of_its_oxygens_on_Si": 0.38, "share_of_its_oxygens_on_Hf": 0.5}}, "Si_O_Si_bridges": 42, "oxygens_on_one_Si": 12, "O_O_bonds": 0}, "structure_from_the_learned_potentials": {"cell_angstrom": [10.5, 10.5, 29.0], "elements": "O Si O Si O O O Si O O Si Si O O Si Si O Si O Si O O O O O O Si O O Si Si O Si O O O O O O O O O Si O Si Si Si Si O O O O O O O O Si Si O O O O Si Si O O Si O O O O Si O O Hf O Hf O O O O O O O Hf Hf O Hf O O O O O O O O O O O Hf O Hf O O O Hf Hf O Hf O Hf O O O O Hf O O O O O Hf Hf Hf O Hf O Hf O O O O O Hf Hf O Hf Hf Hf O Hf O Hf O O O Ti O O Ti O O Lu O O O O O Ti O O Ti Lu O Lu Lu", "tags": "1001101011100111000101100011100111001000000110010111100010001011001111101211211111111112221221112222222121112221222121212221111122212112222111221111111111111111111111", "positions_angstrom": [[5.731, 8.959, 13.093], [8.084, 5.656, 6.625], [2.458, 1.23, 7.822], [5.598, 7.716, 12.11], [3.991, 6.046, 9.932], [4.621, 7.228, 5.531], [2.219, 3.029, 9.937], [8.967, 0.831, 7.21], [2.526, 5.016, 12.168], [5.846, 8.036, 10.512], [1.536, 2.238, 11.214], [7.81, 8.662, 6.827], [7.625, 8.585, 8.46], [8.524, 6.646, 10.683], [3.106, 6.257, 11.289], [6.575, 9.159, 9.594], [8.011, 5.58, 8.254], [2.859, 3.557, 5.793], [8.404, 7.239, 6.299], [8.358, 6.622, 12.277], [5.014, 1.647, 7.268], [8.954, 7.902, 13.024], [0.165, 3.103, 11.837], [6.356, 9.006, 6.195], [0.539, 3.223, 7.99], [4.599, 8.04, 7.994], [6.039, 2.688, 11.349], [9.21, 4.198, 10.034], [7.739, 5.806, 15.215], [5.016, 5.669, 5.945], [3.93, 6.607, 8.42], [7.269, 10.057, 10.751], [1.249, 7.384, 9.255], [1.808, 7.116, 10.759], [9.648, 1.973, 6.261], [4.716, 5.544, 7.522], [1.111, 0.844, 10.483], [10.43, 6.488, 8.978], [6.643, 5.344, 5.861], [5.637, 10.237, 8.784], [2.336, 6.854, 8.178], [2.965, 3.714, 7.404], [6.07, 1.26, 8.415], [8.894, 1.526, 10.922], [3.711, 7.651, 16.807], [10.417, 3.417, 6.471], [4.815, 8.59, 6.465], [8.925, 9.138, 14.066], [9.85, 0.458, 8.504], [9.79, 9.619, 10.869], [8.534, 10.417, 13.114], [2.516, 2.121, 12.445], [4.13, 7.053, 12.276], [3.967, 4.629, 5.198], [7.546, 1.38, 7.768], [0.984, 8.976, 9.07], [8.604, 0.026, 11.481], [3.644, 0.997, 6.68], [3.87, 9.921, 6.25], [9.304, 4.615, 6.241], [5.523, 1.647, 12.495], [1.226, 3.705, 5.489], [9.074, 5.727, 9.463], [9.116, 3.098, 11.205], [8.76, 9.914, 6.422], [3.258, 1.998, 5.433], [0.213, 10.253, 9.683], [4.902, 7.485, 15.747], [6.129, 2.139, 9.805], [6.748, 6.578, 12.609], [3.519, 6.359, 17.806], [2.073, 2.758, 8.356], [7.897, 8.724, 15.323], [3.194, 9.207, 21.981], [2.45, 2.495, 16.099], [1.77, 0.066, 19.618], [1.442, 8.093, 22.266], [8.451, 7.96, 20.169], [4.431, 0.096, 19.689], [1.418, 7.884, 20.05], [6.753, 9.269, 18.234], [0.126, 2.174, 17.805], [9.463, 10.306, 19.028], [6.547, 1.805, 18.031], [3.12, 9.025, 19.684], [3.079, 1.648, 19.599], [4.917, 7.941, 20.101], [10.192, 0.18, 23.369], [8.441, 4.278, 23.795], [4.94, 4.277, 23.802], [1.281, 7.068, 13.555], [8.444, 1.472, 23.744], [1.444, 9.532, 23.793], [10.457, 5.434, 15.677], [8.156, 2.968, 14.858], [5.988, 5.259, 19.492], [10.191, 9.208, 21.98], [8.44, 9.53, 23.795], [4.941, 6.72, 23.745], [3.193, 5.427, 23.371], [10.189, 1.43, 21.784], [3.194, 0.177, 23.372], [1.439, 6.722, 23.738], [5.552, 4.028, 17.254], [1.438, 1.473, 23.741], [10.321, 1.442, 19.655], [10.146, 6.94, 19.619], [2.22, 7.516, 16.108], [6.692, 0.178, 23.371], [3.194, 3.958, 21.98], [8.44, 2.842, 22.269], [1.438, 2.665, 20.173], [6.688, 3.959, 21.982], [3.194, 1.431, 21.789], [4.942, 9.529, 23.798], [1.692, 5.529, 16.72], [6.686, 6.681, 21.789], [8.816, 0.642, 16.371], [6.689, 9.209, 21.979], [2.324, 4.4, 15.068], [10.191, 6.68, 21.785], [8.44, 8.093, 22.269], [6.69, 5.427, 23.373], [8.6, 9.502, 17.534], [8.617, 2.66, 20.031], [5.368, 0.204, 17.825], [8.467, 5.582, 19.145], [4.328, 4.565, 18.599], [1.444, 4.28, 23.795], [3.193, 6.681, 21.787], [4.945, 1.472, 23.747], [5.612, 0.359, 15.824], [8.443, 6.719, 23.739], [6.713, 7.14, 19.558], [8.976, 5.739, 17.073], [10.193, 3.956, 21.98], [4.942, 8.091, 22.27], [1.443, 2.842, 22.267], [10.193, 5.428, 23.368], [9.085, 5.288, 12.898], [7.299, 3.596, 18.888], [2.581, 3.907, 17.618], [4.941, 2.841, 22.272], [6.69, 1.433, 21.787], [7.62, 3.323, 11.967], [5.131, 3.974, 11.453], [1.538, 8.497, 14.523], [5.857, 4.072, 14.232], [2.825, 9.636, 14.165], [6.736, 7.261, 15.663], [10.371, 9.298, 14.758], [3.781, 8.99, 17.699], [4.692, 0.123, 13.847], [8.467, 3.746, 17.261], [4.58, 3.05, 19.912], [0.389, 5.615, 18.243], [7.068, 6.882, 17.376], [3.992, 2.202, 14.924], [7.556, 4.3, 13.865], [9.593, 7.724, 17.702], [0.628, 2.22, 15.277], [9.618, 2.23, 16.292], [3.936, 3.57, 13.112], [3.5, 1.435, 17.578], [0.791, 5.04, 13.53], [6.092, 2.515, 15.837]]}, "structure_after_r2SCAN": {"cell_angstrom": [10.5, 10.5, 29.0], "elements": "O Si O Si O O O Si O O Si Si O O Si Si O Si O Si O O O O O O Si O O Si Si O Si O O O O O O O O O Si O Si Si Si Si O O O O O O O O Si Si O O O O Si Si O O Si O O O O Si O O Hf O Hf O O O O O O O Hf Hf O Hf O O O O O O O O O O O Hf O Hf O O O Hf Hf O Hf O Hf O O O O Hf O O O O O Hf Hf Hf O Hf O Hf O O O O O Hf Hf O Hf Hf Hf O Hf O Hf O O O Ti O O Ti O O Lu O O O O O Ti O O Ti Lu O Lu Lu", "tags": "1001101011100111000101100011100111001000000110010111100010001011001111101211211111111112221221112222222121112221222121212221111122212112222111221111111111111111111111", "positions_angstrom": [[5.754, 8.955, 13.054], [8.084, 5.656, 6.625], [2.458, 1.23, 7.822], [5.588, 7.713, 12.076], [4.001, 6.045, 9.922], [4.621, 7.228, 5.531], [2.226, 3.037, 9.927], [8.967, 0.831, 7.21], [2.5, 4.998, 12.062], [5.825, 8.038, 10.483], [1.545, 2.232, 11.187], [7.81, 8.662, 6.827], [7.625, 8.585, 8.46], [8.484, 6.711, 10.606], [3.098, 6.267, 11.258], [6.57, 9.158, 9.58], [8.011, 5.58, 8.254], [2.859, 3.557, 5.793], [8.404, 7.239, 6.299], [8.372, 6.685, 12.197], [5.014, 1.647, 7.268], [8.933, 7.994, 12.901], [0.162, 3.089, 11.789], [6.356, 9.006, 6.195], [0.539, 3.223, 7.99], [4.599, 8.04, 7.994], [6.048, 2.742, 11.289], [9.264, 4.237, 9.996], [7.803, 5.898, 15.006], [5.016, 5.669, 5.945], [3.93, 6.607, 8.42], [7.265, 10.064, 10.724], [1.248, 7.39, 9.243], [1.832, 7.163, 10.738], [9.648, 1.973, 6.261], [4.716, 5.544, 7.522], [1.134, 0.84, 10.456], [10.43, 6.488, 8.978], [6.643, 5.344, 5.861], [5.637, 10.237, 8.784], [2.336, 6.854, 8.178], [2.965, 3.714, 7.404], [6.07, 1.26, 8.415], [8.875, 1.568, 10.813], [3.727, 7.759, 16.542], [10.417, 3.417, 6.471], [4.815, 8.59, 6.465], [8.949, 9.234, 13.941], [9.85, 0.458, 8.504], [9.788, 9.656, 10.848], [8.55, 10.532, 13.037], [2.543, 2.108, 12.4], [4.131, 7.028, 12.264], [3.967, 4.629, 5.198], [7.546, 1.38, 7.768], [0.984, 8.976, 9.07], [8.598, 0.084, 11.41], [3.644, 0.997, 6.68], [3.87, 9.921, 6.25], [9.304, 4.615, 6.241], [5.592, 1.689, 12.439], [1.226, 3.705, 5.489], [9.071, 5.755, 9.444], [9.12, 3.122, 11.135], [8.76, 9.914, 6.422], [3.258, 1.998, 5.433], [0.225, 10.258, 9.666], [4.906, 7.558, 15.478], [6.125, 2.168, 9.766], [6.762, 6.591, 12.564], [3.576, 6.47, 17.544], [2.073, 2.758, 8.356], [7.917, 8.837, 15.174], [3.249, 9.395, 21.643], [2.368, 2.573, 15.923], [1.808, 0.264, 19.333], [1.496, 8.281, 21.928], [8.51, 8.132, 19.833], [4.465, 0.253, 19.42], [1.456, 8.071, 19.725], [6.822, 9.373, 18.001], [0.42, 2.219, 17.368], [9.564, 10.482, 18.706], [6.62, 1.885, 17.743], [3.153, 9.198, 19.384], [3.133, 1.83, 19.286], [4.956, 8.121, 19.779], [10.247, 0.368, 23.031], [8.496, 4.466, 23.457], [4.995, 4.465, 23.464], [1.203, 6.996, 13.394], [8.498, 1.66, 23.406], [1.499, 9.72, 23.455], [10.52, 5.429, 15.493], [8.127, 3.061, 14.65], [6.04, 5.43, 19.199], [10.246, 9.396, 21.642], [8.495, 9.718, 23.457], [4.996, 6.908, 23.407], [3.248, 5.615, 23.033], [10.244, 1.618, 21.446], [3.249, 0.365, 23.034], [1.494, 6.91, 23.4], [5.664, 4.115, 17.022], [1.493, 1.661, 23.404], [10.416, 1.627, 19.312], [10.203, 7.099, 19.323], [2.228, 7.595, 15.878], [6.747, 0.366, 23.033], [3.249, 4.146, 21.642], [8.495, 3.03, 21.931], [1.492, 2.873, 19.84], [6.743, 4.147, 21.644], [3.248, 1.619, 21.451], [4.997, 9.717, 23.46], [1.76, 5.61, 16.524], [6.741, 6.869, 21.451], [8.904, 0.772, 16.08], [6.744, 9.397, 21.641], [2.423, 4.462, 14.9], [10.246, 6.868, 21.447], [8.495, 8.281, 21.931], [6.745, 5.615, 23.035], [8.662, 9.631, 17.265], [8.706, 2.81, 19.692], [5.431, 0.291, 17.603], [8.502, 5.724, 18.849], [4.419, 4.709, 18.329], [1.499, 4.468, 23.457], [3.248, 6.869, 21.45], [5.0, 1.66, 23.409], [5.635, 0.388, 15.601], [8.498, 6.907, 23.401], [6.751, 7.323, 19.255], [9.033, 5.852, 16.823], [10.248, 4.144, 21.642], [4.997, 8.279, 21.932], [1.498, 3.03, 21.93], [10.248, 5.616, 23.03], [9.099, 5.336, 12.761], [7.333, 3.728, 18.604], [2.658, 3.992, 17.419], [4.996, 3.029, 21.934], [6.745, 1.621, 21.449], [7.616, 3.389, 11.857], [5.124, 4.012, 11.388], [1.523, 8.468, 14.267], [5.818, 4.19, 14.119], [2.819, 9.579, 13.853], [6.738, 7.356, 15.392], [10.412, 9.349, 14.598], [3.812, 9.115, 17.402], [4.642, 0.174, 13.687], [8.584, 3.832, 17.029], [4.691, 3.183, 19.626], [0.45, 5.742, 18.012], [7.069, 7.005, 17.09], [3.95, 2.217, 14.775], [7.512, 4.413, 13.708], [9.633, 7.843, 17.388], [0.574, 2.542, 14.843], [9.661, 2.383, 15.984], [3.913, 3.64, 13.057], [3.543, 1.511, 17.306], [0.759, 4.918, 13.431], [6.09, 2.539, 15.603]]}, "run_times": ["melt and quench of 2 cells with the learned potential PET-MAD, 64 runs (166 atoms): 2,174 to 5,168 s each on 4 vCPUs (AMD EPYC, Intel Xeon).", "r²SCAN relaxation, 128 runs (166 atoms): 127 to 1,199 s each on 16 vCPUs (AMD EPYC, Intel Xeon).", "HSE06 single point, 3 runs (166 atoms): 508 to 997 s each on 16 vCPUs (AMD EPYC, Intel Xeon)."]}